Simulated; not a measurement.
{"material": "amorphous SiO₂/largely crystalline HfO₂ with an oxide layer of 50% Al and 50% P", "family": "dipole layers between amorphous silica and largely crystalline hafnia", "design": {"dopant": "P", "codopant": "Al", "share": 50}, "added_cations_1e14_per_cm2": {"Al": 3.63, "P": 3.63}, "method": "Learned potentials made this structure. NEP89 quenched the two films, and PET-MAD relaxed them, and then, with every mass set to 25 u, melted the middle of the stack at 5000 K, held it at 3200 K for 4.5 ps, cooled it to 1400 K in 9 ps and then to 100 K, and relaxed it. r²SCAN at 500 eV (PAW, Γ point, dipole correction) then relaxed it for up to 12 steps, towards 0.12 eV/Å. Atoms tagged 0 stayed where the potentials put them, and those tagged 2 moved as one body. The undoped stacks' and crystalline oxides' values were calculated beforehand in the DFT code, with the same PAW files. A threshold shift is the vacuum step of a blank, which is the same stack with a layer of HfO₂, less this stack's. In trials with P alone, no chain of bonds joined the silica to the hafnia in 3 of 16 cells. The shift of such a cell is that of two separate faces with the oxide between them, and not of a bonded gate stack.", "check_against_measurements": "This method missed its check: for six elements, differences between mean shifts were 0.32 V off, where 0.25 was allowed and predicting no change gives 0.44. That supports a large change's direction, and not its size. The other quantities are unchecked. Measured with Al alone, in other stacks: +40 mV for each 10¹⁴/cm² (Suarez-Segovia et al., IEEE Electron Device Letters), and +0.12 V for 0.56 nm of its oxide (Zheng et al., IEEE Transactions on Electron Devices, 2022). No measured shift was compared for P.", "limits": "There is no silicon channel, gate metal or fixed charge, and the layer was put at the interface by hand. The potentials have no explicit long-range electrostatics. PET-MAD's energies favour large dipoles more than r²SCAN's do, so it probably exaggerates differences between layers. The slab's free faces can set its gap. The melt's height is fixed by an assumed volume for each oxide, which the added thickness mostly repeats.", "note": "This is one small glass. Its step scatters from glass to glass by 0.6 to 1.2 V, depending on the layer, so only the mean of many is a prediction. A state's shares are as the DFT code divides it among the atoms, and another division would give other shares.", "zero_of_the_shifts": "The blank only adds HfO₂ to HfO₂, which should shift nothing, yet its vacuum step lies 0.26 ± 0.05 V from that of the stack with no layer, for an unknown cause. So the zero of these shifts is unsure by about that much, and those from the blank were mostly more negative than the measured ones. This layer's mean shift is negative from the blank and positive from the stack with no layer, so the calculation doesn't show which way it moves a threshold.", "threshold_shift_of_all_cells_V": {"mean": -0.025, "standard_error": 0.11, "cells": 124, "mean_from_the_stack_with_no_layer": 0.246}, "r2SCAN": {"vacuum_step_hafnia_less_silica_eV": -2.867, "slab_gap_eV": 3.104, "highest_filled_state_shares": {"O": 0.96, "Si": 0.04, "Hf": 0.0, "Al": 0.0, "P": 0.0}, "lowest_empty_state_shares": {"O": 0.45, "Si": 0.0, "Hf": 0.55, "Al": 0.0, "P": 0.0}, "threshold_shift_V": 0.864, "largest_force_left_eV_per_angstrom": 0.072, "dopants": {"Al": {"effective_coordination_number": 4.36, "oxygen_bond_angstrom": 1.791, "share_of_its_oxygens_on_Si": 0.25, "share_of_its_oxygens_on_Hf": 0.38}, "P": {"effective_coordination_number": 3.94, "oxygen_bond_angstrom": 1.537, "share_of_its_oxygens_on_Si": 0.12, "share_of_its_oxygens_on_Hf": 0.5}}, "Si_O_Si_bridges": 44, "oxygens_on_one_Si": 8, "O_O_bonds": 0}, "structure_from_the_learned_potentials": {"cell_angstrom": [10.5, 10.5, 30.0], "elements": "O O Si O Si Si Si O O O O Si O O O O O O O Si O Si O Si O Si Si O O Si O Si O O O O O Si O O Si O Si Si O O Si O O O O Si Si O O O Si O Si O O O O O O O O Si O Si Si O Hf O O Hf O Hf O O Hf O Hf O O O O O Hf Hf O O Hf O O O O Hf O O Hf O O O O O O O Hf Hf O O O O Hf O Hf O Hf Hf O O Hf Hf Hf O O Hf O O Hf O Hf O O O O Hf O Hf O O O O O O Al O Al Al Al O O O O O P O O O P O O O O O P P", "tags": "011100011011011010010101011011011011110001000101111110110001100010011101221111111222212112211211212112111122122121222221122211212222211122112121111111111111111111111111", "positions_angstrom": [[1.367, 3.552, 9.199], [1.335, 5.418, 10.92], [7.734, 6.225, 10.587], [9.147, 6.189, 11.453], [2.68, 0.043, 7.404], [1.785, 3.06, 7.702], [7.221, 2.867, 6.088], [5.14, 8.136, 12.987], [8.747, 0.047, 14.158], [1.906, 1.447, 7.636], [6.578, 0.002, 11.488], [3.644, 7.874, 12.536], [5.672, 4.278, 8.791], [1.688, 0.853, 14.11], [3.8, 4.308, 10.568], [3.459, 10.0, 8.75], [7.677, 2.061, 12.794], [0.466, 3.497, 6.777], [2.461, 7.602, 8.729], [0.177, 2.42, 11.49], [6.526, 1.433, 5.686], [1.449, 9.906, 13.37], [8.234, 2.994, 7.44], [7.52, 9.426, 10.713], [9.153, 5.465, 6.71], [5.457, 4.091, 10.422], [8.88, 1.574, 13.727], [6.089, 9.77, 6.92], [9.048, 9.673, 11.184], [9.174, 9.001, 14.379], [8.081, 5.749, 9.028], [10.479, 10.215, 10.668], [1.761, 2.82, 11.514], [5.876, 3.805, 6.3], [8.849, 0.614, 17.073], [1.082, 10.177, 11.828], [6.486, 5.235, 11.028], [2.188, 4.07, 10.534], [10.291, 7.312, 8.023], [7.688, 7.738, 7.498], [4.943, 3.433, 7.611], [10.319, 1.314, 10.35], [8.811, 6.591, 7.831], [9.366, 3.856, 6.557], [3.839, 0.305, 6.256], [3.64, 8.184, 10.901], [5.399, 0.698, 6.652], [5.796, 2.629, 11.075], [0.549, 5.464, 13.334], [7.254, 7.794, 10.748], [2.751, 8.976, 13.347], [2.089, 5.367, 13.971], [10.448, 5.274, 11.805], [5.242, 8.067, 8.71], [9.855, 3.808, 11.394], [2.442, 3.712, 13.935], [3.756, 8.474, 9.282], [8.5, 3.417, 5.168], [6.584, 8.789, 8.088], [5.273, 1.235, 13.398], [0.254, 8.991, 14.004], [1.533, 9.385, 7.107], [3.312, 3.668, 7.401], [7.314, 9.8, 9.136], [8.043, 8.142, 13.65], [0.505, 9.265, 9.5], [5.182, 1.82, 7.843], [2.179, 2.288, 14.72], [9.093, 8.55, 15.955], [6.267, 1.471, 12.174], [1.046, 8.33, 8.286], [10.242, 1.878, 12.952], [8.423, 9.678, 23.298], [4.925, 0.613, 24.825], [3.54, 1.768, 15.455], [3.266, 7.76, 20.546], [10.088, 5.584, 19.579], [3.328, 5.74, 17.262], [7.503, 5.265, 18.631], [1.219, 7.252, 20.923], [0.169, 1.423, 21.207], [10.171, 5.546, 23.016], [1.419, 4.426, 23.302], [3.173, 0.29, 23.013], [3.172, 5.537, 23.007], [2.352, 3.862, 17.915], [10.173, 0.295, 23.005], [9.054, 2.356, 15.201], [3.569, 3.408, 20.226], [6.673, 7.013, 24.398], [1.421, 0.612, 24.826], [2.568, 6.412, 19.024], [6.508, 5.448, 20.397], [1.418, 3.054, 24.776], [4.612, 4.694, 18.749], [3.038, 9.27, 19.432], [4.918, 3.055, 24.78], [6.169, 3.95, 17.626], [3.171, 3.011, 22.82], [6.778, 0.145, 19.848], [6.7, 1.782, 20.886], [8.42, 5.865, 24.832], [1.278, 10.185, 21.242], [1.918, 4.468, 20.987], [4.917, 4.494, 21.27], [1.903, 2.025, 20.573], [10.172, 8.268, 22.819], [6.672, 8.266, 22.815], [6.586, 8.775, 20.568], [10.173, 7.016, 24.404], [4.922, 5.864, 24.821], [5.226, 7.125, 20.357], [10.173, 3.019, 22.818], [6.616, 3.203, 19.578], [3.173, 7.01, 24.395], [3.172, 8.263, 22.811], [10.174, 1.762, 24.4], [6.674, 0.294, 23.008], [6.673, 1.76, 24.403], [3.269, 0.41, 20.536], [2.258, 5.776, 15.56], [8.424, 0.612, 24.826], [1.422, 9.677, 23.297], [3.173, 1.76, 24.404], [8.928, 3.907, 19.29], [3.919, 1.629, 19.047], [8.422, 8.307, 24.771], [9.708, 7.772, 20.681], [4.922, 8.305, 24.769], [8.424, 3.054, 24.773], [4.922, 4.422, 23.301], [6.673, 5.541, 23.01], [8.423, 4.429, 23.303], [5.192, 2.418, 16.917], [4.745, 1.776, 21.253], [8.21, 4.465, 21.169], [1.424, 8.306, 24.77], [4.924, 9.676, 23.297], [8.526, 9.416, 21.274], [8.383, 9.259, 17.561], [1.424, 5.864, 24.827], [4.572, 10.11, 17.075], [6.667, 3.015, 22.822], [7.811, 7.076, 20.611], [6.06, 8.568, 15.719], [6.426, 8.675, 18.13], [5.303, 2.02, 14.977], [9.009, 2.016, 20.361], [1.256, 5.72, 20.002], [6.393, 7.831, 14.083], [3.833, 1.276, 17.295], [1.962, 1.364, 17.599], [7.224, 4.528, 15.871], [5.486, 3.678, 14.273], [6.212, 6.081, 14.151], [0.071, 2.99, 18.247], [1.344, 2.749, 17.448], [4.984, 5.166, 16.2], [3.055, 6.372, 13.06], [6.906, 1.335, 15.665], [8.174, 1.801, 16.358], [4.281, 7.601, 17.254], [9.585, 8.648, 18.924], [8.026, 2.831, 17.491], [1.131, 2.877, 15.904], [4.763, 9.504, 21.254], [5.255, 8.749, 17.017], [6.019, 4.885, 15.016]]}, "structure_after_r2SCAN": {"cell_angstrom": [10.5, 10.5, 30.0], "elements": "O O Si O Si Si Si O O O O Si O O O O O O O Si O Si O Si O Si Si O O Si O Si O O O O O Si O O Si O Si Si O O Si O O O O Si Si O O O Si O Si O O O O O O O O Si O Si Si O Hf O O Hf O Hf O O Hf O Hf O O O O O Hf Hf O O Hf O O O O Hf O O Hf O O O O O O O Hf Hf O O O O Hf O Hf O Hf Hf O O Hf Hf Hf O O Hf O O Hf O Hf O O O O Hf O Hf O O O O O O Al O Al Al Al O O O O O P O O O P O O O O O P P", "tags": "011100011011011010010101011011011011110001000101111110110001100010011101221111111222212112211211212112111122122121222221122211212222211122112121111111111111111111111111", "positions_angstrom": [[1.367, 3.552, 9.199], [1.344, 5.424, 10.911], [7.721, 6.235, 10.575], [9.138, 6.211, 11.428], [2.68, 0.043, 7.404], [1.785, 3.06, 7.702], [7.221, 2.867, 6.088], [5.126, 8.215, 12.992], [8.726, 0.094, 14.135], [1.906, 1.447, 7.636], [6.58, 0.001, 11.488], [3.641, 7.951, 12.516], [5.672, 4.278, 8.791], [1.681, 0.949, 14.039], [3.798, 4.309, 10.574], [3.459, 10.0, 8.75], [7.639, 2.092, 12.755], [0.466, 3.497, 6.777], [2.461, 7.602, 8.729], [0.155, 2.438, 11.421], [6.526, 1.433, 5.686], [1.47, 10.007, 13.285], [8.234, 2.994, 7.44], [7.529, 9.434, 10.708], [9.153, 5.465, 6.71], [5.452, 4.101, 10.41], [8.856, 1.61, 13.663], [6.089, 9.77, 6.92], [9.059, 9.706, 11.176], [9.202, 9.055, 14.263], [8.081, 5.749, 9.028], [10.474, 10.257, 10.622], [1.743, 2.817, 11.494], [5.876, 3.805, 6.3], [8.795, 0.675, 16.98], [1.12, 10.282, 11.747], [6.476, 5.246, 11.023], [2.19, 4.071, 10.527], [10.291, 7.312, 8.023], [7.688, 7.738, 7.498], [4.943, 3.433, 7.611], [10.284, 1.346, 10.275], [8.811, 6.591, 7.831], [9.366, 3.856, 6.557], [3.839, 0.305, 6.256], [3.642, 8.226, 10.893], [5.399, 0.698, 6.652], [5.789, 2.624, 11.017], [0.518, 5.529, 13.296], [7.251, 7.804, 10.748], [2.768, 9.077, 13.311], [2.066, 5.454, 13.891], [10.44, 5.302, 11.767], [5.242, 8.067, 8.71], [9.85, 3.838, 11.35], [2.448, 3.816, 13.824], [3.756, 8.474, 9.282], [8.5, 3.417, 5.168], [6.584, 8.789, 8.088], [5.225, 1.284, 13.333], [0.27, 9.077, 13.883], [1.533, 9.385, 7.107], [3.312, 3.668, 7.401], [7.314, 9.8, 9.136], [8.075, 8.203, 13.528], [0.505, 9.265, 9.5], [5.182, 1.82, 7.843], [2.165, 2.399, 14.602], [9.155, 8.556, 15.829], [6.244, 1.483, 12.122], [1.046, 8.33, 8.286], [10.211, 1.888, 12.878], [8.393, 9.872, 23.139], [4.895, 0.807, 24.666], [3.517, 1.9, 15.361], [3.234, 7.933, 20.386], [10.075, 5.739, 19.433], [3.333, 5.879, 17.125], [7.489, 5.415, 18.47], [1.191, 7.428, 20.769], [0.128, 1.586, 21.035], [10.14, 5.74, 22.858], [1.388, 4.62, 23.143], [3.143, 0.484, 22.855], [3.141, 5.731, 22.848], [2.342, 3.99, 17.79], [10.143, 0.489, 22.847], [9.034, 2.418, 15.127], [3.541, 3.588, 20.078], [6.642, 7.207, 24.24], [1.39, 0.806, 24.668], [2.556, 6.586, 18.871], [6.476, 5.634, 20.228], [1.388, 3.248, 24.617], [4.593, 4.854, 18.597], [3.016, 9.443, 19.276], [4.887, 3.249, 24.621], [6.15, 4.068, 17.482], [3.14, 3.205, 22.661], [6.715, 0.339, 19.737], [6.655, 1.977, 20.753], [8.39, 6.059, 24.674], [1.237, 10.344, 21.082], [1.91, 4.671, 20.834], [4.884, 4.685, 21.117], [1.862, 2.208, 20.448], [10.141, 8.462, 22.66], [6.641, 8.46, 22.656], [6.549, 8.964, 20.406], [10.142, 7.21, 24.245], [4.892, 6.058, 24.662], [5.194, 7.309, 20.207], [10.143, 3.213, 22.66], [6.564, 3.394, 19.448], [3.143, 7.204, 24.236], [3.142, 8.457, 22.652], [10.143, 1.956, 24.241], [6.643, 0.488, 22.849], [6.643, 1.954, 24.245], [3.236, 0.587, 20.376], [2.235, 5.866, 15.476], [8.393, 0.806, 24.667], [1.392, 9.871, 23.138], [3.142, 1.954, 24.245], [8.912, 4.088, 19.142], [3.887, 1.783, 18.906], [8.391, 8.501, 24.613], [9.684, 7.964, 20.522], [4.891, 8.499, 24.61], [8.394, 3.248, 24.615], [4.891, 4.616, 23.142], [6.643, 5.735, 22.851], [8.392, 4.623, 23.145], [5.172, 2.536, 16.807], [4.7, 1.966, 21.113], [8.176, 4.654, 21.017], [1.394, 8.5, 24.611], [4.893, 9.87, 23.139], [8.51, 9.616, 21.113], [8.371, 9.301, 17.37], [1.394, 6.058, 24.669], [4.58, 10.244, 16.905], [6.637, 3.209, 22.664], [7.787, 7.269, 20.433], [6.172, 8.69, 15.649], [6.4, 8.829, 18.048], [5.282, 2.119, 14.873], [8.961, 2.207, 20.239], [1.237, 5.907, 19.84], [6.44, 7.912, 13.996], [3.803, 1.399, 17.162], [1.927, 1.494, 17.483], [7.217, 4.565, 15.734], [5.462, 3.773, 14.144], [6.296, 6.158, 14.031], [0.048, 3.132, 18.108], [1.327, 2.887, 17.319], [4.994, 5.308, 16.05], [3.034, 6.462, 13.009], [6.869, 1.424, 15.571], [8.133, 1.876, 16.271], [4.294, 7.743, 17.088], [9.586, 8.793, 18.756], [7.99, 2.909, 17.401], [1.112, 3.006, 15.779], [4.724, 9.691, 21.103], [5.271, 8.889, 16.89], [6.027, 4.969, 14.878]]}, "run_times": ["melt and quench of 2 cells with the learned potential PET-MAD, 64 runs (168 atoms): 2,604 to 7,128 s each on 4 vCPUs (AMD EPYC, Intel Xeon).", "r²SCAN relaxation, 127 runs (168 atoms): 114 to 1,436 s each on 16 vCPUs (AMD EPYC, Intel Xeon).", "HSE06 single point, 4 runs (168 atoms): 409 to 771 s each on 16 vCPUs (AMD EPYC, Intel Xeon)."]}